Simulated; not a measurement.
{"film": "TiSi2", "face": "C49-TiSi₂(021)", "precursor": "TiF4", "co_reactants": ["SiH2I2"], "about": "A calculated cycle of thermal atomic layer deposition (ALD), in growth on one face of the film itself, so it says nothing of nucleation on another material. Its values are calculated, and use a measurement only where they say so. The precursor and the process may never have been tried, and volatility wasn't calculated. * marks an adsorbed species, (g) a gas and (s) a solid. Formulas show which atoms are joined, and no multiple bonds.", "caveat": "In rev-vdW-DF2's tests of this slab with Cl, CO and an adatom, a finer k-mesh than the energies' moved an energy of adsorption by up to 0.010 eV (0.7%), a wider cell (where the site was the same) by 0.01 eV (0.8%), and more held layers by 0.04 eV (3.3%), where the percentages are of those energies' mean size. By rev-vdW-DF2's static energies this ending would take up more Si even at the film's Si-poor limit, so a lone fragment here binds to a face that would probably be partly covered. The solid TiSi2 of a cycle's reactions is the usual form, against which this one's static energy is -0.015 eV an atom in rev-vdW-DF2. The film is taken to be this form of the crystal, though it may grow in another, or be amorphous.", "series": ["Thermal ALD on C49-TiSi₂(021) with SiH2I2, in which the metal's precursor changes", "Thermal ALD on C49-TiSi₂(021) from TiF4, in which the co-reactant changes", "Thermal ALD from TiF4 and SiH2I2, in which the film or its face changes"], "conditions": "TiF4 at 10 Pa for 2 s, then SiH2I2 at 100 Pa for 10 s, each followed by 5 s in vacuum.", "method": {"slab": "The slab was cut from the crystal at rev-vdW-DF2's lattice (a = 3.537, b = 13.585, c = 3.572 Å), and is 8.6 Å thick, with its lowest 56% of atoms held and Si outermost. In rev-vdW-DF2 it had the lowest surface energy, by only 0.1%, of 34 endings of 9 low-index faces that aren't polar, each in its smallest cell, at chemical potentials midway between those of the film's equilibria with its two neighbouring solids.", "dft": "Plane-wave PAW DFT in our DFT code. Each adsorbed fragment and each step was calculated alone on a slab about 11 to 14 Å wide. Learned potentials proposed poses and paths, and rev-vdW-DF2 gave the structures and the adsorbates' harmonic vibrations. r²SCAN+rVV10, optB88-vdW and RPBE are single points on those. optB88-vdW is close kin to rev-vdW-DF2, so their agreement shows little. RPBE has no dispersion, and can leave a molecule unbound on those structures, which acts as a false barrier to its landing, so its kinetics means little for bulky precursors.", "network": "The steps were listed by rule: the loss of each ligand, the scissions of small fragments, chosen transfers of H and of ligands, and the ways to volatile products. A step outside that list may be faster. A metal complex or silane that any of our cycles doses is taken only in the pose in which it lands, even where a step makes it on the face. Some have a form that is lower by 0.2 to about 2 eV, so such a step can be far too slow.", "rates": "Harmonic transition-state theory, on the adsorbates' own modes less a saddle's lowest, with those under 50 cm⁻¹ raised to that, and ideal gases with their full entropy. There's no tunnelling, and equivalent paths count once. Diffusion and a molecule's landing in its adsorbed state are assumed to have no barrier. An atom joins or leaves a solid, with no barrier, as a bare adatom. On a flat face a lone one usually lies well above the solid, so the last ligand may leave more easily at a real step or island. A metal atom can also do so with one of the face's O, as at a kink, and in a further run with one halogen. Either can give etching, which may or may not be real. Where DFT's layers of a compound film's own elements, or of Al or Zn, gather into islands, atoms also pass straight between those and the solids, which can speed etching as well as growth, though a step's values are a lone adatom's. Other atoms first have to leave theirs.", "simulation": "Our own mean-field rate equations, with 15 sites a nm² and nothing fitted to measurements, ran from the clean face for up to 100 cycles. Residues can go on building up for thousands, so even a growth that isn't marked as still changing may later fall, or stop. By-products never return, one with a metal, Si or B but no C or H leaves no faster than its vapour pressure in that functional allows (where it isn't also a reactant, and the calculated solids and 100 Pa of O2 can make it up; RPBE's is often many powers of ten above the others', and can give false etching), and the face keeps its structure. In a cycle, residues stay on top and block the face, and a solid that their chemical potentials favour is only noted. The precursor was also run by itself, on the steps that all its cycles on this face share, and once more with its metal's carbides, nitrides, oxides and phosphides free to grow and one atomic layer of the film within reach. Any carbon of its own can also become graphite, with no barrier, in a third such run, and in no other. In those three its own O, and its N except on a nitride, are crowded as its other fragments are. No other solid has a surface of its own, so the model can miss the growth of an oxide that ends a real window. The cycles ended sooner only where they repeated exactly, or were very slow to integrate. Any others are marked as still changing if their deposit varied by over 5% plus 0.005 atoms a nm² in the last 30, unless they swing. A swing's mean can depend on the time steps. The metal and each calculated compound of the film's two elements can grow, with no barrier to nucleation or to mixing, though a bare metal atom reaches a compound only through its pure solid, and one atomic layer of the earlier film can react in each cycle, or in the whole of a reactant's run by itself. Many windows rest on that depth. Si or B that nothing takes up stays adsorbed, so its dose limits itself by assumption. Bare foreign adatoms that are under 1e-20 a site name no solid, unless the face also holds islands of them, or bare carbon chains. A gas whose solids weren't calculated is assumed to have another halide's vapour pressure: TiI3 takes TiBr3's and TiI4 takes TiBr4's. In rev-vdW-DF2 at 300 °C, 37 pairs of one metal's like chlorides, bromides and iodides, of which at least one was under 100 Pa, differed by a mean 0.8 powers of ten (6% of the free energy of vaporisation), and Mo's and Rh's fluorides by up to 4.", "crowding": "A fragment's binding weakens as in DFT's layers of it, or of one with the same two or more atoms other than H, and steeply beyond the densest, which a small cell can make too sharp for a large ligand. Any other, and NH3, is raised by the layer's spreading pressure times its van der Waals footprint, and if it's volatile by at most its binding. Any attraction in DFT's layers is left out, unless single atoms gather into islands. A gas with a calculated vapour pressure counts as volatile above 1e-4 Pa, a sharp switch that can itself start or stop the growth. Only this cycle's own layers lend their curves, so another cycle on this face may crowd the same fragment differently. A molecule that may lie on top of the layer takes almost no room, so one that evaporates slowly can pile up past a layer. A metal complex's saddle is raised as its reactants are, and any other by the mean of its two sides. There are no hydrogen bonds between unlike species, so NH3 and H2O are hindered too much. In 5678 of our rev-vdW-DF2 calculations of a fragment or a saddle in a layer of another, made after this rule was chosen, the mean rise was 0.52 eV, and 0.80 eV by this rule, whose mean error was 0.50 eV (77% of the rises' mean size). 40% of those layers were of O, CO, Cl or F, and 75% on pure metals. A full layer can jam, since a step's products need their whole size in it, which can give a false lack of growth. Growth can be very sensitive to those sizes: making one residue 7% smaller cut one cycle's a hundredfold, and giving fragments that differ only in H their own sizes, in place of one, moved some onsets by over 200 K, in several functionals alike. The model also assumes that H crowds only H, that bare metal atoms crowd only each other, that a co-reactant's own O, N, halogen, Si, B, Al or Zn species crowd only each other (but for O beside a halide or oxide precursor), and that all the rest crowd each other. In DFT's layers those groups do crowd each other. The assumption stands in for a real layer's defects and for reactions on top of it, so the groups' amounts can add up to more than a real face holds. One further run has a single group."}, "checks_against_measurements": ["This model missed our pass mark against published processes (70% of each outcome right, and temperatures within 50 K, better than guessing their median and 75% in order). So did an earlier version, whose cases guided its changes. It ran at its own doses, on flat faces, and is fitted to no case, but wasn't built blind to any. Growth counted, self-limited or not, at any temperature that the paper tried, unless one foreign solid stayed favoured. The figures are rev-vdW-DF2's. Its new cases are too few for a pass. Of 6 processes that grew the metal, it grew it in 3, but all of those are just old cases with one more dose. In 6 that grew an oxide or a nitride, it grew no metal, but nothing else either. For 7 precursors, its temperatures of decomposition were a mean 219 K from the published ones (42% of the absolute temperature; +162 K with its sign), or 120 K (23%; +40 K) if their carbon can become graphite, against 85 K for guessing their median. Many of the published ones are only upper bounds, and one is disputed. On the old cases, which are no test of the changes, it grew the metal in 19 of the 24 that did (RPBE in 4, and rev-vdW-DF2 in 2 if every adsorbate crowds every other), and wrongly in 3 of the 11 that didn't. It was off by 78 K (16%; +58 K) in 18 lowest reported temperatures of growth, against 47 K for guessing, and by 267 K (50%; +255 K) in 8 of decomposition, or 126 K (24%; +37 K) with graphite, against 86 K. Temperatures outside 50 to 650 °C count as those ends, and without graphite 9 of the 15 precursors didn't decompose below 650 °C. Most of the processes that grew the metal burn the ligands of Ru, Rh or Ir, and none confirms the model's growth from a chloride, or of a silicide or an aluminide.", "The model also missed our pass mark on published processes for Co, Cu, Ni, Pt, W and four nitrides, with no silicide or aluminide among them. They were listed beforehand, but the model was then changed after runs on closely related cycles, and a few weren't calculated. In rev-vdW-DF2 it grew the metal in 13 of 15 that did (7 if every adsorbate crowds every other, and 4 in RPBE), though two of those were only a Cu precursor's own decomposition. The count stayed at 13 until more of nitrogen's steps were added, which made it 14, but that came after these results had been seen, so the gain is no test. It grew the metal in just 2 of 12 more that had been set aside as poorer tests. It grew a conducting nitride in 2 of 10 that did, and only from 450 °C. Of 28 that gave an oxide, another nitride or nothing, it wrongly grew the conductor in 11 (4 with that crowding), and nothing in 14. With O₂ or O₃ as the only co-reactant, all 12 processes of Co, Cu, Ni and W really gave oxides, but it gave the metal in 7. It was off by a mean 122 K (23% of the absolute temperature; +89 K with its sign) in 11 lowest reported temperatures of growth, most of all on the nitrides, against 79 K for guessing their median. In 11 temperatures of decomposition, many only bounds and none on Cu or Ni, it was off by 264 K (51%; +264 K), or 135 K (26%; +84 K) with graphite, against 66 K. Those figures count as 650 °C the 2 that didn't grow below that, and the 7 that didn't decompose (1 with graphite).", "Against the tabulated enthalpies of 26 whole reactions of 12 precursors (halides, carbonyls and RuO₄), for each molecule of precursor, the mean absolute error was 1.57 eV (47% of the mean size) in rev-vdW-DF2, 1.59 (47%) in r²SCAN+rVV10, 1.94 (57%) in optB88-vdW and 1.76 (52%) in RPBE. Every one was too far uphill in every method, so the methods' spread doesn't show this error. VASP repeated three of them in all but RPBE, and was a further 0.05 to 0.36 eV uphill (2% to 13% of the error). In rev-vdW-DF2, 93 differences between them of over 0.3 eV (5.1 on average) were 15% off, and 95% had the right sign. So rev-vdW-DF2 missed our pass mark (0.5 eV and 15%). For 3 that burn two precursors' ligands, the mean absolute error was 5.53 eV (8.9% of the mean size) in rev-vdW-DF2, 4.46 (7.1%) in r²SCAN+rVV10, 5.67 (9.1%) in optB88-vdW and 4.88 (7.8%) in RPBE. So rev-vdW-DF2 missed our pass mark (the same).", "Against 15 barriers of small molecules on Ru, Rh, Ir and NiAl, derived from measurements (three are those of functionals that match molecular beams, one of them RPBE), the mean absolute error was 0.41 eV (46% of the mean size) in rev-vdW-DF2, 0.50 (55%) in r²SCAN+rVV10, 0.35 (39%) in optB88-vdW and 0.16 (18%) in RPBE. On average rev-vdW-DF2 put the 7 from the gas 0.56 eV (77%) too low, the 5 splittings on the surface 0.29 eV (31%) too low and the 3 recombinations 0.28 eV (22%) too high. In rev-vdW-DF2, 29 differences between them of over 0.2 eV (0.87 on average) were 58% off, and 86% had the right sign. So rev-vdW-DF2 missed our pass mark (0.2 eV and 25%, with differences under 50% off and 85% right in sign). RPBE met it. Trends between faces are barely tested. No measured case had a halogen, a precursor or a large ligand, or was on Mo or a silicide.", "Against 9 binding energies of H, O and small molecules on Ru, Rh and Ir, derived from measurements, the mean absolute error was 0.33 eV (29% of the mean size) in rev-vdW-DF2, 0.49 (43%) in r²SCAN+rVV10, 0.33 (29%) in optB88-vdW and 0.29 (25%) in RPBE. In rev-vdW-DF2, all of them were too strong. RPBE's error is mostly that of NH₃ and two alkanes, which it binds too weakly or not at all. In rev-vdW-DF2, 7 differences between them of over 0.2 eV (0.61 on average) were 25% off, and 100% had the right sign. So rev-vdW-DF2 missed our pass mark (0.2 eV and 25%, with differences under 50% off and 85% right in sign). Trends between faces are barely tested. No measured case had a halogen, a precursor or a large ligand, or was on Mo or a compound."], "this_network": {"fragments": 48, "steps": {"with a saddle": 56, "with no saddle on their lowest proposed path": 3, "with an estimated top": 7, "dropped, since a fragment of theirs falls apart by itself": 2}, "layers": 8}, "how_steps_are_given": "Each functional's list is the reaction energy and the barrier (electronic, in eV), and log10 of the rate constant per second at 200, 300 and 400 °C. All are for the bare face, and count from reactants that lie apart, so crowding changes them. A rate is the constant times each reactant's coverage, and a landing's is for one site at its dose's pressure. The bonds and the prefactor are rev-vdW-DF2's, and the prefactor goes with the electronic barrier at 300 °C. The lists of fastest steps rank only scissions, chosen transfers and desorption, and not additions or most other reverse steps, which may be faster.", "cycle": {"simulation": "rev-vdW-DF2's at 275 °C", "outcome": "self-limited growth", "its last cycle's balance for each Ti atom, to two figures, without traces but with side reactions, which an endless supply of gas can make huge": "4.6 TiF4(g) + 7.3 SiH2I2(g) → TiSi2(s) + 3.6 TiI4(g) + 4 SiF4(g) + 1.3 SiF2(g) + 7.3 H2(g)", "route": "One closed route along that cycle's net flows, for one unit of TiSi2. Others run beside it, so its net reaction needn't be the balance.", "net": {"reaction": "4 TiF4(g) + 6 SiH2I2(g) → TiSi2(s) + 3 TiI4(g) + 4 SiF4(g) + 6 H2(g)", "electronic energy, and free energy at 200, 300 and 400 °C with each gas at 1 bar, in eV": {"rev-vdW-DF2": [-5.33, -5.97, -6.08, -6.22], "r²SCAN+rVV10": [-6.28, -6.92, -7.04, -7.18], "optB88-vdW": [-5.23, -5.87, -5.98, -6.12], "RPBE": [-3.09, -3.73, -3.85, -3.98]}, "agreement": "The functionals agree on the sign at 300 °C, where they differ by up to 3.19 eV, or 56% of its mean size.", "by_other_methods": {"about": "Enthalpy at 298 K, partly from measurement. The gases and the solid's free atoms are in each method, in Gaussians, with rev-vdW-DF2's vibrations. The atoms condense by their elements' measured enthalpies of sublimation (CRC Handbook, 2000), and a compound forms from its elements in rev-vdW-DF2. It has no spin–orbit coupling, whose lowering of a heavy atom would put deposition further downhill. No rate or simulation uses it. Against the tabulated enthalpies of 12 reductions of gaseous halides and oxides by H₂, the mean absolute error was 0.46 eV (20% of the mean size) in ωB97M-V, 0.55 (23%) in ωB97M(2) and 0.35 (15%) in CCSD(T). So ωB97M-V missed our pass mark (0.5 eV and 15%). On the 26 reactions by which the slabs' methods were checked, the mean absolute error was 0.72 eV (21% of the mean size) in ωB97M-V, 0.85 (25%) in ωB97M(2) and 0.32 (9.4%) in CCSD(T). On the 3 that burn ligands, the mean absolute error was 1.68 eV (2.7% of the mean size) in ωB97M-V, 1.68 (2.7%) in ωB97M(2) and 0.32 (2.1%) in CCSD(T) (on the 1 that gave a value). No scored case had Rh or Ir.", "enthalpy_at_25_°C_eV": {"CCSD(T)": -8.31, "ωB97M-V": -5.55, "ωB97M(2)": -7.58}}}, "doses": [{"dose": "TiF4", "sum": "4 TiF4(g) + 8 Si* → 4 TiSi(s) + 4 SiF4(g)", "steps": [{"step": "TiF4(g) → TiF4*", "times": "4", "rev-vdW-DF2": [-0.27, 0.0, 3.9, 3.8, 3.7], "r²SCAN+rVV10": [-0.36, 0.0, 3.9, 3.8, 3.8], "optB88-vdW": [-0.37, 0.0, 3.9, 3.8, 3.8], "RPBE": [0.17, 0.17, -0.6, 0.0, 0.4]}, {"step": "TiF4* → TiF3* + F*", "times": "4", "rev-vdW-DF2": [-0.93, 0.18, 10.1, 10.4, 10.6], "r²SCAN+rVV10": [-1.22, 0.2, 9.9, 10.2, 10.5], "optB88-vdW": [-0.92, 0.14, 10.6, 10.8, 11.0], "RPBE": [-0.11, 0.5, 6.7, 7.6, 8.3], "bonds_at_the_saddle": "Ti–F 3.38 Å", "log10_prefactor": 12.0}, {"step": "TiF3* → TiF2* + F*", "times": "4", "rev-vdW-DF2": [0.23, 0.73, 5.2, 6.6, 7.5], "r²SCAN+rVV10": [0.26, 0.77, 4.7, 6.2, 7.2], "optB88-vdW": [0.27, 0.73, 5.2, 6.6, 7.5], "RPBE": [0.12, 0.6, 6.6, 7.7, 8.5], "bonds_at_the_saddle": "Ti–F 3.04 Å", "log10_prefactor": 13.0}, {"step": "TiF2* → TiF* + F*", "times": "4", "rev-vdW-DF2": [-0.01, 0.59, 7.2, 8.3, 9.1], "r²SCAN+rVV10": [-0.05, 0.6, 7.1, 8.2, 8.9], "optB88-vdW": [0.07, 0.65, 6.6, 7.8, 8.6], "RPBE": [-0.1, 0.39, 9.3, 10.0, 10.5], "bonds_at_the_saddle": "Ti–F 1.95 Å", "log10_prefactor": 13.5}, {"step": "TiF* → Ti* + F*", "times": "4", "rev-vdW-DF2": [0.89, 1.04, 1.2, 3.1, 4.5], "r²SCAN+rVV10": [0.84, 1.05, 1.1, 3.0, 4.4], "optB88-vdW": [0.91, 1.05, 1.1, 3.1, 4.4], "RPBE": [1.05, 1.05, 1.2, 3.1, 4.5], "bonds_at_the_saddle": "Ti–F 2.92 Å", "log10_prefactor": 12.3}, {"step": "Ti* → Ti(s)", "times": "4", "reaction_energy_eV": {"rev-vdW-DF2": 0.47, "r²SCAN+rVV10": 0.6, "optB88-vdW": 0.43, "RPBE": 0.49}}, {"step": "1/2 Ti(s) + Si* → 1/2 TiSi2(s)", "times": "8", "reaction_energy_eV": {"rev-vdW-DF2": -0.81, "r²SCAN+rVV10": -0.82, "optB88-vdW": -0.71, "RPBE": -0.78}}, {"step": "TiSi2(s) → TiSi(s) + Si*", "times": "4", "reaction_energy_eV": {"rev-vdW-DF2": 0.1, "r²SCAN+rVV10": 0.0, "optB88-vdW": -0.03, "RPBE": 0.07}}, {"step": "SiF4* → SiF4(g)", "times": "4", "rev-vdW-DF2": [0.19, 0.19, 13.0, 13.1, 13.1], "r²SCAN+rVV10": [0.22, 0.22, 12.9, 13.1, 13.1], "optB88-vdW": [0.26, 0.26, 12.5, 12.8, 13.0], "RPBE": [-0.06, 0.0, 13.0, 13.1, 13.1], "log10_prefactor": 14.8}, {"step": "SiF3* + F* → SiF4*", "times": "4", "note": "Its top is the highest of several saddles.", "rev-vdW-DF2": [0.45, 0.89, 2.6, 4.3, 5.4], "r²SCAN+rVV10": [0.52, 1.0, 1.5, 3.3, 4.6], "optB88-vdW": [0.43, 0.86, 2.9, 4.5, 5.6], "RPBE": [0.07, 0.89, 2.6, 4.3, 5.4], "bonds_at_the_saddle": "F–Si 1.73 Å", "log10_prefactor": 12.1}, {"step": "SiF2* + F* → SiF3*", "times": "4", "rev-vdW-DF2": [-0.12, 0.6, 6.4, 7.6, 8.3], "r²SCAN+rVV10": [-0.1, 0.79, 4.4, 5.9, 6.9], "optB88-vdW": [-0.2, 0.59, 6.5, 7.6, 8.4], "RPBE": [-0.2, 0.6, 6.4, 7.5, 8.3], "bonds_at_the_saddle": "Si–F 2.07 Å", "log10_prefactor": 12.8}, {"step": "SiFI* → SiF* + I*", "times": "4", "rev-vdW-DF2": [-0.76, 0.07, 11.9, 12.0, 12.1], "r²SCAN+rVV10": [-0.78, 0.14, 11.1, 11.4, 11.6], "optB88-vdW": [-0.64, 0.12, 11.4, 11.6, 11.8], "RPBE": [-0.56, 0.38, 8.6, 9.3, 9.8], "bonds_at_the_saddle": "Si–I 2.93 Å", "log10_prefactor": 12.7}, {"step": "SiF* + F* → SiF2*", "times": "4", "rev-vdW-DF2": [0.11, 0.88, 3.6, 5.2, 6.4], "r²SCAN+rVV10": [0.09, 1.04, 1.9, 3.8, 5.2], "optB88-vdW": [0.02, 0.87, 3.7, 5.3, 6.4], "RPBE": [-0.01, 0.83, 4.1, 5.6, 6.7], "bonds_at_the_saddle": "F–Si 1.85 Å", "log10_prefactor": 12.9}, {"step": "Si* + I* → SiI*", "times": "4", "rev-vdW-DF2": [0.3, 0.7, 4.7, 6.0, 7.0], "r²SCAN+rVV10": [0.35, 0.83, 3.4, 5.0, 6.0], "optB88-vdW": [0.33, 0.76, 4.1, 5.5, 6.5], "RPBE": [0.04, 0.52, 6.7, 7.7, 8.4], "bonds_at_the_saddle": "Si–I 3.19 Å", "log10_prefactor": 12.2}, {"step": "SiI* + F* → SiFI*", "times": "4", "rev-vdW-DF2": [0.24, 1.01, 2.1, 4.0, 5.3], "r²SCAN+rVV10": [0.23, 1.16, 0.6, 2.7, 4.2], "optB88-vdW": [0.16, 0.97, 2.5, 4.3, 5.6], "RPBE": [0.17, 0.95, 2.8, 4.6, 5.8], "bonds_at_the_saddle": "F–Si 2.12 Å", "log10_prefactor": 12.9}]}, {"dose": "SiH2I2", "sum": "4 TiSi(s) + 6 SiH2I2(g) → TiSi2(s) + 3 TiI4(g) + 6 H2(g) + 8 Si*", "steps": [{"step": "SiH2I2(g) → SiH2I2*", "times": "6", "rev-vdW-DF2": [-0.49, 0.0, 4.7, 4.6, 4.4], "r²SCAN+rVV10": [-0.49, 0.0, 4.7, 4.6, 4.4], "optB88-vdW": [-0.59, 0.0, 4.7, 4.6, 4.6], "RPBE": [0.23, 0.23, -2.1, -1.5, -1.0]}, {"step": "SiH2I2* → SiHI2* + H*", "times": "6", "note": "In DFT further bonds parted beyond its top.", "rev-vdW-DF2": [-1.32, 0.16, 10.9, 11.2, 11.3], "r²SCAN+rVV10": [-1.37, 0.19, 10.5, 10.8, 11.0], "optB88-vdW": [-1.08, 0.25, 9.9, 10.3, 10.6], "RPBE": [-0.43, 0.4, 8.4, 9.0, 9.5], "bonds_at_the_saddle": "Si–H 1.57 Å", "log10_prefactor": 12.5}, {"step": "SiHI2* → SiHI* + I*", "times": "6", "rev-vdW-DF2": [-0.5, 0.09, 11.4, 11.6, 11.7], "r²SCAN+rVV10": [-0.71, 0.06, 11.8, 11.9, 11.9], "optB88-vdW": [-0.54, 0.02, 12.2, 12.2, 12.3], "RPBE": [-0.98, 0.02, 12.2, 12.2, 12.2], "bonds_at_the_saddle": "Si–I 3.54 Å", "log10_prefactor": 12.4}, {"step": "SiHI* → SiI* + H*", "times": "6", "rev-vdW-DF2": [-0.48, 0.24, 11.2, 11.5, 11.8], "r²SCAN+rVV10": [-0.5, 0.36, 9.9, 10.5, 10.9], "optB88-vdW": [-0.37, 0.36, 9.9, 10.5, 10.9], "RPBE": [-0.46, 0.29, 10.7, 11.2, 11.5], "bonds_at_the_saddle": "Si–H 2.15 Å", "log10_prefactor": 13.7}, {"step": "SiI* → Si* + I*", "times": "6", "rev-vdW-DF2": [-0.3, 0.41, 8.1, 8.8, 9.4], "r²SCAN+rVV10": [-0.35, 0.48, 7.4, 8.2, 8.9], "optB88-vdW": [-0.33, 0.43, 7.8, 8.6, 9.2], "RPBE": [-0.04, 0.48, 7.3, 8.2, 8.8], "bonds_at_the_saddle": "Si–I 3.19 Å", "log10_prefactor": 12.4}, {"step": "2 H* → H2*", "times": "6", "note": "Its top is the highest of several saddles.", "rev-vdW-DF2": [0.77, 0.95, 3.6, 5.5, 6.8], "r²SCAN+rVV10": [0.99, 1.16, 1.5, 3.7, 5.3], "optB88-vdW": [0.72, 0.92, 4.0, 5.9, 7.1], "RPBE": [0.57, 0.84, 4.9, 6.5, 7.7], "bonds_at_the_saddle": "H–H 0.77 Å", "log10_prefactor": 13.9}, {"step": "H2* → H2(g)", "times": "6", "rev-vdW-DF2": [0.05, 0.05, 11.1, 11.0, 11.0], "r²SCAN+rVV10": [0.04, 0.04, 11.2, 11.1, 11.0], "optB88-vdW": [0.06, 0.06, 11.0, 10.9, 10.9], "RPBE": [-0.01, 0.0, 11.7, 11.5, 11.4], "log10_prefactor": 11.5}, {"step": "TiSi(s) + Si* → TiSi2(s)", "times": "4", "reaction_energy_eV": {"rev-vdW-DF2": -0.1, "r²SCAN+rVV10": 0.0, "optB88-vdW": 0.03, "RPBE": -0.07}}, {"step": "1/2 TiSi2(s) → 1/2 Ti(s) + Si*", "times": "6", "reaction_energy_eV": {"rev-vdW-DF2": 0.81, "r²SCAN+rVV10": 0.82, "optB88-vdW": 0.71, "RPBE": 0.78}}, {"step": "Ti(s) → Ti*", "times": "3", "reaction_energy_eV": {"rev-vdW-DF2": -0.47, "r²SCAN+rVV10": -0.6, "optB88-vdW": -0.43, "RPBE": -0.49}}, {"step": "Ti* + I* → TiI*", "times": "3", "rev-vdW-DF2": [-0.5, 0.26, 9.7, 10.1, 10.5], "r²SCAN+rVV10": [-0.49, 0.36, 8.5, 9.2, 9.7], "optB88-vdW": [-0.58, 0.21, 10.1, 10.5, 10.8], "RPBE": [-0.71, 0.35, 8.7, 9.3, 9.8], "bonds_at_the_saddle": "Ti–I 3.01 Å", "log10_prefactor": 12.4}, {"step": "TiI* + I* → TiI2*", "times": "3", "rev-vdW-DF2": [0.17, 0.58, 6.4, 7.5, 8.2], "r²SCAN+rVV10": [0.29, 0.74, 4.7, 6.1, 7.0], "optB88-vdW": [0.18, 0.59, 6.4, 7.4, 8.2], "RPBE": [0.21, 0.66, 5.6, 6.8, 7.6], "bonds_at_the_saddle": "Ti–I 2.97 Å", "log10_prefactor": 12.6}, {"step": "TiI2* + I* → TiI3*", "times": "3", "rev-vdW-DF2": [0.39, 0.63, 5.9, 7.1, 7.9], "r²SCAN+rVV10": [0.5, 0.79, 4.2, 5.7, 6.7], "optB88-vdW": [0.39, 0.63, 5.9, 7.1, 7.9], "RPBE": [0.57, 0.75, 4.6, 6.0, 7.0], "bonds_at_the_saddle": "Ti–I 3.08 Å", "log10_prefactor": 12.6}, {"step": "TiI3* + I* → TiI4*, with no saddle by assumption", "times": "3", "note": "Many starts of TiI4* fell apart as they relaxed on the learned potential PET-MAD, so the simulation lets it split and rejoin with no saddle, beside any path that has one. DFT didn't test that.", "reaction_energy_eV": {"rev-vdW-DF2": 0.66, "r²SCAN+rVV10": 0.62, "optB88-vdW": 0.51, "RPBE": 0.58}}, {"step": "TiI4* → TiI4(g)", "times": "3", "rev-vdW-DF2": [2.01, 2.01, -2.5, 1.0, 3.4], "r²SCAN+rVV10": [2.07, 2.07, -3.2, 0.4, 3.0], "optB88-vdW": [1.94, 1.94, -1.8, 1.6, 4.0], "RPBE": [0.15, 0.15, 13.0, 13.1, 13.1], "log10_prefactor": 18.6}]}]}, "competing_reactions": {"fastest_steps_of_each_reactant_and_ligand": {"TiF4*": [{"step": "TiF4* → TiF4(g)", "rev-vdW-DF2": [0.27, 0.27, 12.7, 13.0, 13.1], "r²SCAN+rVV10": [0.36, 0.36, 11.7, 12.2, 12.5], "optB88-vdW": [0.37, 0.37, 11.6, 12.1, 12.4], "RPBE": [-0.17, 0.0, 13.0, 13.1, 13.1], "log10_prefactor": 15.4}, {"step": "TiF4* → TiF3* + F*", "values": "as above"}, {"step": "TiF4* + Si* → TiF3* + SiF*", "note": "Its top is the highest of several saddles.", "rev-vdW-DF2": [-1.16, 0.27, 8.9, 9.4, 9.7], "r²SCAN+rVV10": [-1.41, 0.2, 9.7, 10.0, 10.3], "optB88-vdW": [-1.07, 0.27, 9.0, 9.4, 9.8], "RPBE": [-0.46, 0.75, 3.8, 5.2, 6.1], "bonds_at_the_saddle": "Ti–F 1.91 Å, F–Si 2.05 Å", "log10_prefactor": 11.8}], "SiH2I2*": [{"step": "SiH2I2* → SiH2I2(g)", "rev-vdW-DF2": [0.49, 0.49, 12.2, 12.9, 13.1], "r²SCAN+rVV10": [0.49, 0.49, 12.2, 12.9, 13.1], "optB88-vdW": [0.59, 0.59, 11.1, 12.0, 12.6], "RPBE": [-0.23, 0.0, 13.0, 13.1, 13.1], "log10_prefactor": 17.2}, {"step": "SiH2I2* → SiH2I* + I*", "note": "In DFT further bonds parted beyond its top.", "rev-vdW-DF2": [-1.62, 0.03, 12.1, 12.1, 12.1], "r²SCAN+rVV10": [-1.76, 0.05, 11.9, 11.9, 11.9], "optB88-vdW": [-1.47, 0.11, 11.2, 11.4, 11.5], "RPBE": [-1.18, 0.28, 9.5, 9.9, 10.3], "bonds_at_the_saddle": "I–Si 2.48 Å", "log10_prefactor": 12.4}, {"step": "SiH2I2* → SiHI2* + H*", "values": "as above"}]}, "the_precursor_alone": {"about": "One dose and purge of the precursor on the clean face at 400 °C, in rev-vdW-DF2's simulation.", "gases_given_off_less_taken_up_per_nm2": {"SiF2(g)": 2.5, "TiF4(g)": -2.1, "TiF3(g)": 0.4, "SiF4(g)": 0.047}, "left_on_each_nm2": {"Si*": 3.5, "TiF*": 2.2}, "one_of_its_routes": "5/4 TiSi2(s) + TiF4(g) → 1/4 Ti5Si4(s) + TiF* + 3/2 SiF2(g)", "steps": [{"step": "TiF4(g) → TiF4*", "values": "as above"}, {"step": "TiF4* → TiF3* + F*", "values": "as above"}, {"step": "TiF3* → TiF2* + F*", "values": "as above"}, {"step": "TiF2* → TiF* + F*", "values": "as above"}, {"step": "5/6 TiSi2(s) → 1/6 Ti5Si4(s) + Si*", "times": "3/2", "reaction_energy_eV": {"rev-vdW-DF2": 0.17, "r²SCAN+rVV10": 0.1, "optB88-vdW": 0.05, "RPBE": 0.15}}, {"step": "Si* + F* → SiF*", "times": "3/2", "rev-vdW-DF2": [-0.23, 0.93, 2.8, 4.5, 5.7], "r²SCAN+rVV10": [-0.2, 1.13, 0.6, 2.7, 4.2], "optB88-vdW": [-0.15, 0.82, 3.9, 5.4, 6.5], "RPBE": [-0.35, 1.02, 1.9, 3.7, 5.1], "bonds_at_the_saddle": "F–Si 2.17 Å", "log10_prefactor": 12.7}, {"step": "SiF* + F* → SiF2*", "times": "3/2", "values": "as above"}, {"step": "SiF2* → SiF2(g)", "times": "3/2", "rev-vdW-DF2": [1.91, 1.91, -2.5, 0.8, 3.1], "r²SCAN+rVV10": [2.39, 2.39, -7.7, -3.4, -0.5], "optB88-vdW": [1.86, 1.86, -2.0, 1.3, 3.5], "RPBE": [1.52, 1.52, 1.7, 4.3, 6.1], "log10_prefactor": 17.6}]}, "by_thermodynamics": {"about": "Each reactant's most favourable overall reaction by itself or with the film, whatever its rate, among the calculated solids and this network's gases, by rev-vdW-DF2's free energy at 300 °C.", "TiF4": {"reaction": "2 TiSi2(s) + TiF4(g) → 3 TiSi(s) + SiF4(g)", "electronic energy, and free energy at 200, 300 and 400 °C with each gas at 1 bar, in eV": {"rev-vdW-DF2": [-0.56, -0.35, -0.31, -0.28], "r²SCAN+rVV10": [-1.02, -0.81, -0.77, -0.74], "optB88-vdW": [-0.76, -0.55, -0.51, -0.48], "RPBE": [-0.28, -0.07, -0.03, 0.01]}, "agreement": "The functionals agree on the sign at 300 °C, where they differ by up to 0.74 eV, or 183% of its mean size."}, "SiH2I2": {"reaction": "1/2 TiSi2(s) + SiH2I2(g) → 2 Si(s) + 1/2 TiI4(g) + H2(g)", "electronic energy, and free energy at 200, 300 and 400 °C with each gas at 1 bar, in eV": {"rev-vdW-DF2": [-0.34, -0.53, -0.57, -0.6], "r²SCAN+rVV10": [-0.32, -0.51, -0.55, -0.59], "optB88-vdW": [-0.55, -0.74, -0.78, -0.82], "RPBE": [-0.18, -0.37, -0.41, -0.44]}, "agreement": "The functionals agree on the sign at 300 °C, where they differ by up to 0.37 eV, or 64% of its mean size."}}, "decomposition_in_the_gas": {"method": "Single points in Gaussian bases in our DFT code, on PBE0-D3(BJ) structures, for the single steps that a search with the learned potential OrbMol-v2 found likeliest. Saddles have transition-state theory's rates, and bonds that break without one a ceiling, from rejoining at every collision. The rates are for 10 Pa of the vapour in 100 Pa of N2, and are forward ones alone, so less is lost where the products rejoin. Surfaces, chains and routes of several steps aren't counted, and can be far faster. Against 5 measured rates of silanes' and aluminium alkyls' eliminations at high pressure, the rates were off by a mean factor of 18.1 in ωB97M-V, 19.8 in PBE0-D3(BJ) and 86.0 in r²SCAN-D4. As free-energy barriers, in ωB97M-V, 8 differences between them of over 0.2 eV (0.68 on average) were 29% off, and 100% had the right sign. So ωB97M-V missed our pass mark (tenfold, with differences under 50% off and 85% right in sign). No transition metal's rate was checked, nor the slowing at low pressure. These rates aren't in the simulation.", "TiF4": {"fastest_at_400_°C": "TiF4 → TiF3 + F", "log10 of a ceiling on the calculated channels' forward rate per second at 200, 300 and 400 °C": {"ωB97M-V": [-42.3, -32.2, -25.2], "PBE0-D3(BJ)": [-42.5, -32.3, -25.3], "r²SCAN-D4": [-46.8, -35.9, -28.3], "ωB97M(2)": [-43.5, -33.2, -26.0], "CCSD(T)": [-43.4, -33.1, -26.0]}}, "SiH2I2": {"fastest_at_400_°C": "SiH2I2 → SiHI + HI", "log10 of the calculated channels' forward rate per second at 200, 300 and 400 °C": {"ωB97M-V": [-13.2, -8.7, -5.7], "PBE0-D3(BJ)": [-14.2, -9.5, -6.2], "r²SCAN-D4": [-14.1, -9.3, -6.1], "ωB97M(2)": [-13.8, -9.3, -6.1], "CCSD(T)": [-13.5, -9.0, -5.8]}}}}, "simulated_growth": {"about": "Simulated every 25 °C. Growth is the metal's atoms a nm² in the last cycle, and counts from 0.15. It's unlimited, as in chemical vapour deposition, if it's over 30 or if a dose of the precursor by itself still deposits over a quarter as much after 200 to 1,900 s of it, on the shared steps, which lack any traps or routes that this cycle's add. That deposit may then still be changing, by tenfold or more. What one reactant deposits otherwise is named at about that share, and etching is a net loss of the metal. Such rates assume an endless supply of gas. Self-limited growth needn't be saturated, since the cycle may clear the residues that stop a reactant by itself. A window is where growth is self-limited, the metal's share of the deposit is within 9 at.% of the film's, the precursor doesn't go on depositing with its residues, and no foreign solid is named. One is named only if it's favoured at the end of every dose (in unlimited growth, of the precursor's), among the elements and the incomplete set of compounds, nearly all binary, that were calculated. The face also has to hold over one atom a nm² of each of its foreign elements, even if only in whole ligands, so a solid may be favoured within a window too. Of several, the one that gains most for each of its atoms is named, though another may be more stable. All four functionals put every checked deposition from a halide, a carbonyl or RuO4 too far uphill, by about half of its enthalpy's mean size, so a lack of growth, or etching, may be false even where they agree.", "doubt": "TiF3 leaves as fast as its vapour pressure in the model allows at 375 to 450 °C in r²SCAN+rVV10; 325 to 350 °C in optB88-vdW. That rate is an upper bound, and the pressure can be several powers of ten off, so any etching, onset or end of growth there is unsure. In rev-vdW-DF2 at 325 to 400 °C a dose converts or removes nearly all of the main solid in the one layer within reach, so with a deeper reach it might go on. Whether rev-vdW-DF2 has a window rests on which adsorbates are assumed to crowd each other.", "rev-vdW-DF2": {"outcomes": {"50 to 175 °C": "no growth of TiSi2", "325 to 350 °C": "self-limited growth; a dose converts or removes nearly all of the main solid within reach, so the amounts may depend on that assumed depth", "375 to 425 °C": "no growth of TiSi2; a dose converts or removes nearly all of the main solid within reach, so the amounts may depend on that assumed depth", "450 to 650 °C": "etching; a dose converts or removes nearly all of the main solid within reach, so the amounts may depend on that assumed depth"}, "°C": [100, 150, 200, 250, 300, 350, 400], "Ti in a cycle": [0, 0.091, 0.28, 0.58, 0.61, 0.26, 0.013], "Si in a cycle": [0.0052, 0.18, 0.56, 1.2, 1.2, 0.51, 0.026], "Ti from the precursor alone": [0, 0.029, 0, 0, 0, -0.015, "etches all within reach"], "at_175_°C_where_the_cycles_give_no_growth": {"left_on_each_nm2": {"I*": 5.2, "SiI*": 0.54, "Si*": 0.42, "F*": 0.41}}}, "r²SCAN+rVV10": {"outcomes": {"50 to 200 °C": "no growth of TiSi2, with solid TiF3 favoured", "225 to 375 °C": "self-limited growth, off the film's composition", "400 to 450 °C": "self-limited growth; a dose converts or removes nearly all of the main solid within reach, so the amounts may depend on that assumed depth", "475 °C": "no growth of TiSi2; a dose converts or removes nearly all of the main solid within reach, so the amounts may depend on that assumed depth", "500 to 650 °C": "etching; a dose converts or removes nearly all of the main solid within reach, so the amounts may depend on that assumed depth"}, "°C": [100, 150, 200, 250, 300, 350, 400], "Ti in a cycle": [0, 0.018, 0.13, 0.34, 0.56, 0.84, 0.91], "Si in a cycle": [0, 0.035, 0.13, 0.36, 0.64, 1.1, 1.3], "Ti from the precursor alone": [0, 0, 0.01, -0.015, 0.005, 0, "etches all within reach"], "earlier_cycles_that_did_grow_where_the_last_doesn't,_if_ten_or_more": {"200 °C": 10}, "at_200_°C_where_the_cycles_give_no_growth": {"left_on_each_nm2": {"I*": 4.5, "F*": 1.6, "Si*": 0.8, "TiF3*": 0.78}, "most_limiting_step": "SiH2I2* → SiHI2* + H*, in the dose and purge of SiH2I2. Its barrier on the bare face is 0.19 eV. Made ten times faster both ways, it raises the growth a few cycles later from 0.13 to 0.31, the most of 14 tried that pile up no residue. Over the last 20 of 200 more cycles the mean growth is 0.34 with that haste, and 0.13 without."}}, "optB88-vdW": {"outcomes": {"50 °C": "no growth of TiSi2, with solid TiF3 favoured", "75 to 125 °C": "no growth of TiSi2", "150 to 250 °C": "self-limited growth, off the film's composition", "275 to 325 °C": "self-limited growth; a dose converts or removes nearly all of the main solid within reach, so the amounts may depend on that assumed depth", "350 to 400 °C": "no growth of TiSi2; a dose converts or removes nearly all of the main solid within reach, so the amounts may depend on that assumed depth", "425 to 650 °C": "etching; a dose converts or removes nearly all of the main solid within reach, so the amounts may depend on that assumed depth"}, "°C": [100, 150, 200, 250, 300, 350, 400], "Ti in a cycle": [0, 0.19, 0.46, 0.59, 0.41, 0.1, -0.12], "Si in a cycle": [0, 0.24, 0.56, 0.8, 0.61, 0.17, -0.24], "Ti from the precursor alone": [0, 0, 0, 0, 0, -0.026, "etches all within reach"], "at_125_°C_where_the_cycles_give_no_growth": {"left_on_each_nm2": {"Si*": 2.9, "I*": 1.4, "SiI*": 0.45, "TiF*": 0.41}, "most_limiting_step": "SiI* + F* → SiFI*, in the dose and purge of TiF4. Its barrier on the bare face is 0.97 eV. Made ten times faster both ways, it raises the growth a few cycles later from 0.05 to 0.1, the most of 15 tried that pile up no residue. Over the last 20 of 200 more cycles the mean growth is 0.094 with that haste, and 0.05 without."}}, "RPBE": {"outcomes": {"50 to 650 °C": "no growth of TiSi2"}, "°C": [100, 150, 200, 250, 300, 350, 400], "Ti in a cycle": [0, 0, 0, 0, 0, 0, 0], "Si in a cycle": [0, 0, 0, 0, 0, 0, 0], "Ti from the precursor alone": [0, 0, 0, 0, 0, 0, 0], "where_the_film_loses_almost_only_Si,_which_can't_last": "550 to 650 °C", "at_400_°C_where_the_cycles_give_no_growth": {"left_on_each_nm2": {"Si*": 3.8}, "most_limiting_step": "TiF4* → TiF3* + F*, in the dose and purge of TiF4. Its barrier on the bare face is 0.50 eV. Made ten times faster both ways, it raises the growth a few cycles later from 8.6e-05 to 0.00045, the most of 15 tried that pile up no residue. Over the last 20 of 200 more cycles the mean growth is 0.00042 with that haste, and 8.6e-05 without."}}, "rev-vdW-DF2, if every adsorbate crowds every other": {"50 to 325 °C": "no growth of TiSi2", "350 to 450 °C": "no growth of TiSi2; a dose converts or removes nearly all of the main solid within reach, so the amounts may depend on that assumed depth", "475 to 650 °C": "etching; a dose converts or removes nearly all of the main solid within reach, so the amounts may depend on that assumed depth"}, "rev-vdW-DF2, if a metal atom can join or leave the film with one halogen, as at a kink": {"50 to 175 °C": "no growth of TiSi2", "325 to 350 °C": "self-limited growth; a dose converts or removes nearly all of the main solid within reach, so the amounts may depend on that assumed depth", "375 to 425 °C": "no growth of TiSi2; a dose converts or removes nearly all of the main solid within reach, so the amounts may depend on that assumed depth", "450 to 650 °C": "etching; a dose converts or removes nearly all of the main solid within reach, so the amounts may depend on that assumed depth"}}, "one_simulated_cycle": {"about": "Cycle 5 of rev-vdW-DF2's simulation at 275 °C, on each nm². Only the largest amounts are given.", "doses": [{"dose": "TiF4", "gases_given_off_less_taken_up": {"TiF4(g)": -3.0, "SiF4(g)": 2.6, "SiF2(g)": 0.74, "TiI4(g)": 0.23}, "left_after_its_purge": {"Si*": 2.7, "I*": 1.5, "TiF*": 0.15, "F*": 0.06, "SiI*": 0.052}, "change_in_solids": {"TiSi(s)": 5.1, "TiSi2(s)": -2.7, "Ti5Si4(s)": 0.028}}, {"dose": "SiH2I2", "gases_given_off_less_taken_up": {"SiH2I2(g)": -4.7, "H2(g)": 4.7, "TiI4(g)": 2.1, "SiF2(g)": 0.067, "TiF4(g)": 0.014}, "left_after_its_purge": {"Si*": 5.0, "I*": 1.5, "SiI*": 0.97}, "change_in_solids": {"TiSi(s)": -5.1, "TiSi2(s)": 3.3, "Ti5Si4(s)": -0.028}}]}, "simulated_window_up_to_400_°C": {"rev-vdW-DF2": "200 to 350 °C", "r²SCAN+rVV10": "400 °C", "optB88-vdW": "275 to 325 °C", "RPBE": "none", "agreement": "The functionals disagree on whether there is one.", "rev-vdW-DF2, if every adsorbate crowds every other": "none", "rev-vdW-DF2, if a metal atom can join or leave the film with one halogen, as at a kink": "200 to 350 °C", "self-limited growth, without the window's other conditions": {"rev-vdW-DF2": "200 to 350 °C", "r²SCAN+rVV10": "225 to 400 °C", "optB88-vdW": "150 to 325 °C", "RPBE": "none"}}}